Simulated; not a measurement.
{"what": "the Hf 4f and O 1s XPS lines at a defect", "defect": "a vacancy of O", "place": "4.4 Å from the electrode's outer plane at interface 2, in the monoclinic HfO₂", "stack": "monoclinic HfO₂(010) between TiN(001) electrodes", "series": ["XPS lines: A vacancy of O (4-fold in the interior), in a stack of monoclinic HfO₂(010) between TiN(001) electrodes, by its depth"], "model": "The clean cell has 288 atoms and an area of 107 Å², with sides of 10.6 and 10.7 Å. It repeats the electrode and the oxide with no vacuum, so it's a shorted capacitor with two interfaces, whose outer planes of metal are 21.5 Å apart. The electrode is 5 atomic planes of rock-salt TiN(001). It's strained by +2.5% and −3.0% in the plane, to fit the oxide, which has r²SCAN's lattice. The oxide has its exact formula, with no further oxygen for the electrode. From interface 1 to 2, its planes of 8 cations have 12, 12, 16, 16, 16, 16, 13 and 11 O atoms before, between and after them. The electrode has drawn O outwards, so that the oxide's outer layers are rebuilt and have O vacancies of their own. The learned potential PET-MAD annealed its faces from 2200 K, with springs that kept the electrode whole and the layers from mixing. r²SCAN took the lowest of 3 such stacks, tried 14 local disturbances on it (none of the last round lowered it by over 0.06 eV), and relaxed its atoms and period. It is one model, and a real interface has many structures. ", "method": "XPS binding energies by ΔSCF in VASP 6.6.1, with plane waves to 420 eV and PAW potentials, in the meta-GGA r²SCAN, the meta-GGA LAK and the GGA PBEsol, each self-consistent. A binding energy is the total energy with one core electron taken from one atom, less the ground state's, with the atoms held. The valence electrons relax about the hole. The hole is spherical and has no spin, and the other core electrons are frozen, so there are no multiplets, spin–orbit splittings, satellites or widths. The structures were relaxed beforehand in our DFT code's r²SCAN. The runs have the one k-point (¼, ¼, 0), 0.2 eV of Gaussian smearing and no spin. The electron goes to the Fermi level, so the cell stays neutral. The hole's periodic images are removed by this study's own model of a Gaussian charge between grounded plates, with the oxide's calculated optical permittivity. The metal's electrons screen the hole, partly on its own atom, whose gain is counted in the bands within about 1 eV of the Fermi level. Holes are made only in the metal and within about 5.5 Å of it, since in so small a cell a further one and its images can pull the oxide's conduction band down to the Fermi level. The defect has the lowest form that a search found near its site, from starts that were built by rule or proposed by learned potentials. It's named as it was built, and its bonds show what it became. Only a few of the added and near atoms have a hole. Most near ones were picked for a bond to an added atom or for the largest change of their potential in our DFT code, so they aren't typical. The Fermi level sets its charge. Its own images are removed by that model too, with the static permittivity and a charge that is fitted to the far atoms' levels. The PAW files are Hf_sv_GW, N, O and Ti_sv. Where mixing didn't settle, a run went on by direct minimisation, and any error from FEXCP is that first try's.", "known_errors": "Against measurements, this study's HSE06 values (r²SCAN's at metals) were off on average by 0.32 eV (28.4%) in 55 shifts of atoms at interfaces or defects (with the right sign in 50 of the 51 of 0.3 eV or more), 0.33 eV (12.1%) in 16 shifts between layers (with the right sign in 16 of the 16 of 0.3 eV or more) and 0.42 eV (42% of a typical shift of 1 eV) in 38 lines counted from another element's or from a metal's Fermi level. Our marks are 25% with nine right signs in ten for each of the first two groups, and 0.5 eV for the third. By those, the first misses. Without GeO₂'s values, whose miss led us to change Ge's PAW file, the first group was 0.29 eV (26.6%) off, and the first misses. 49 more measured values have no calculated one. A measured peak's assignment to a bonding is itself often inferred, and some were measured on another shell, as Ga's and Ge's 3d. Of the shifts in the first two groups, O's 12 were 0.50 eV (32.1%) off. As a test of the frozen core, HSE06's shifts between gas molecules were set against all-electron ΔSCF in PySCF: Hf 4f was, on average over 3 shifts, 0.29 eV (21%) too large; O 1s was, on average over 15 shifts, 0.02 eV (1%) off. The oxide's binding energies include this model's interface dipole, and are probably too high: against 18 measurements, such stacks' barriers for electrons in our DFT code's HSE06 were 0.8 eV off on average (25%) with oxidised interfaces and 1.3 eV (42%) with stoichiometric ones, mostly too low. In r²SCAN, in two stacks on Ru, a 4 × 4 mesh of k-points lowered the metal's line by 0.12 to 0.13 eV, which can be most of a metal atom's shift, and six of the oxide's by up to 0.06 eV (6% of a shift of 1 eV). In four stacks, twice the area moved eight of the oxide's lines by −0.07 to +0.12 eV. It raised most those whose hole draws part of an electron into the oxide, as happens where the barrier is low. ", "notes": ["The electrode has drawn O outwards, so that the oxide's outer layers are rebuilt and have O vacancies of their own. ", "No value is given where the hole and its periodic images pull an empty level of the oxide down to the Fermi level, and so draw electrons from the metal, which sudden photoemission need not do. That is so in r²SCAN, LAK and PBEsol for Hf254 in the clean stack, Hf156 in the clean stack and Hf253 in the clean stack.", "A hole within 3.5 Å of the metal can take much of an electron from it. Its value is then that of this well-screened state, which lies up to about 1 eV under the poorly screened one, may hold only part of the line's intensity, and doesn't count in a mean line. That is so in r²SCAN and LAK for Hf273 in the clean stack, and in LAK for Hf273 with the defect."], "conventions": "A shift is positive where the binding energy is higher, and counts from a layer's mean line in the clean stack: Hf 4f and O 1s from that of the monoclinic HfO₂(010). A mean line is that of the layer's regular inner atoms, with their mean initial state and the mean screening of up to three of them. In the oxide they are those 3 to 5.5 Å from the metal, which screens them more than it would a thick film, and so unevenly that this zero is uncertain by a few tenths of an eV. A shift's initial-state part is that of the core's Kohn–Sham level in the ground state, and its final-state part is the rest, which comes from how the hole is screened. Each binding energy is calculated as a difference from the same line in a gas, and put on an absolute scale by the measured O 1s at 539.9 eV in H₂O (as given in Huang, J. Chem. Theory Comput., 20, 7990, 2024). A shift uses no measured value. Bader charges are our DFT code's, in r²SCAN, without the hole. Atoms keep their numbers in the clean stack. A depth counts from the plane that divides two layers, which an interface's own atoms can lie on either side of. Added atoms follow the last. A change is an atom's binding energy with the defect, less its own in the clean stack. Places in Å count from the defect's centre, with z across the layers.", "mean_lines_of_the_clean_stack": [{"line": "Hf 4f", "layer": "monoclinic HfO₂(010)", "inner_atoms": 9, "of_which_a_hole_counts_in_the_mean": 0, "shift_eV": "the zero", "standard_deviation_of_their_initial_state_shifts_in_PBEsol_eV": 0.33}, {"line": "O 1s", "layer": "monoclinic HfO₂(010)", "inner_atoms": 25, "of_which_a_hole_counts_in_the_mean": 3, "shift_eV": "the zero", "O 1s binding energy from the Fermi level, eV": {"r²SCAN": 531.34, "LAK": 531.37, "PBEsol": 531.31}, "standard_deviation_of_their_initial_state_shifts_in_PBEsol_eV": 0.31, "part of the line that is screening by the other layers, in the continuum model, eV": -0.27}], "the_same_atoms_in_the_clean_stack": [{"atom": "Hf273", "place": "3.0 Å into the monoclinic HfO₂(010) from the electrode's outer plane at interface 2", "bonds_angstrom": {"O281": 2.14, "O263": 2.145, "O285": 2.161, "O270": 2.183, "O258": 2.212, "O269": 2.279, "O267": 2.683}, "bader_charge": 2.09, "Hf 4f binding energy from the Fermi level, less that of gaseous HfF₄ from the vacuum, eV": {"r²SCAN": -8.72, "LAK": -8.56, "PBEsol": -8.7}, "its_gain_of_electrons_with_the_hole_in_r²SCAN": 0.37}, {"atom": "O267", "place": "4.2 Å into the monoclinic HfO₂(010) from the electrode's outer plane at interface 2", "bonds_angstrom": {"Hf254": 2.058, "Hf280": 2.11, "Hf251": 2.23, "Hf273": 2.683}, "bader_charge": -1.38, "O 1s shift, eV": {"r²SCAN": 0.15, "LAK": 0.14, "PBEsol": 0.13}, "parts_of_PBEsol's_shift_eV": {"initial_state": 0.19, "final_state": -0.06}, "O 1s binding energy from the Fermi level, eV": {"r²SCAN": 531.49, "LAK": 531.51, "PBEsol": 531.45}, "its_gain_of_electrons_with_the_hole_in_r²SCAN": 0.0}], "with_the_defect": [{"place": "4.4 Å into the monoclinic HfO₂(010) from the electrode's outer plane at interface 2", "atoms_with_a_hole": [{"atom": "Hf273", "which": "2.1 Å from the defect's centre", "place": "3.1 Å into the monoclinic HfO₂(010) from the electrode's outer plane at interface 2", "bonds_angstrom": {"O285": 2.144, "O281": 2.174, "O270": 2.237, "O258": 2.242, "O269": 2.275, "O267": 2.481, "Hf253": 3.076}, "bader_charge": 1.57, "Hf 4f binding energy from the Fermi level, less that of gaseous HfF₄ from the vacuum, eV": {"r²SCAN": -9.27, "LAK": -9.12, "PBEsol": -9.17}, "its_gain_of_electrons_with_the_hole_in_r²SCAN": 0.28, "change_eV": {"r²SCAN": -0.55, "LAK": -0.56, "PBEsol": -0.47}, "parts_of_PBEsol's_change_eV": {"initial_state": -0.26, "final_state": -0.21}}, {"atom": "O267", "which": "2.5 Å from the defect's centre", "place": "4.2 Å into the monoclinic HfO₂(010) from the electrode's outer plane at interface 2", "bonds_angstrom": {"Hf254": 2.093, "Hf280": 2.138, "Hf251": 2.189, "Hf273": 2.481}, "bader_charge": -1.4, "O 1s shift, eV": {"r²SCAN": 0.29, "LAK": 0.27, "PBEsol": 0.28}, "parts_of_PBEsol's_shift_eV": {"initial_state": 0.43, "final_state": -0.15}, "O 1s binding energy from the Fermi level, eV": {"r²SCAN": 531.63, "LAK": 531.64, "PBEsol": 531.6}, "its_gain_of_electrons_with_the_hole_in_r²SCAN": 0.0, "change_eV": {"r²SCAN": 0.14, "LAK": 0.13, "PBEsol": 0.15}, "parts_of_PBEsol's_change_eV": {"initial_state": 0.24, "final_state": -0.09}}], "near_atoms_angstrom": {"Hf273": [-0.77, 1.48, 1.24], "Hf253": [1.36, 1.27, -0.97], "Hf251": [-1.31, -1.0, -1.31], "Hf279": [1.11, -1.05, 1.62], "O241": [0.14, 0.3, -2.39], "O285": [-0.92, -0.42, 2.23], "O268": [2.53, -0.14, 0.01], "O267": [-2.52, 0.12, 0.13], "O269": [1.32, 1.15, 2.07], "O271": [1.08, -2.5, 0.11], "O259": [-1.63, -2.65, -0.06], "O258": [-2.13, 2.69, -0.06], "O235": [-0.34, -2.12, -2.79], "O237": [-2.47, 0.38, -2.49], "O257": [2.81, 2.45, -0.01], "Hf280": [-3.06, -0.16, 2.18], "O283": [0.58, -2.88, 2.45]}, "PBEsol's initial-state changes of the near atoms' lines, with no hole, eV": {"Hf273 4f": -0.26, "Hf253 4f": -0.19, "Hf251 4f": -0.05, "Hf279 4f": -0.28, "O241 1s": 0.21, "O285 1s": 0.14, "O268 1s": 0.1, "O267 1s": 0.24, "O269 1s": 0.07, "O271 1s": 0.08, "O259 1s": -0.05, "O258 1s": -0.05, "O235 1s": -0.04, "O237 1s": 0.01, "O257 1s": 0.01, "Hf280 4f": -0.02, "O283 1s": -0.05}}], "agreement_of_the_functionals_on_the_changes": {"margin": 0.1, "all methods": {"on_each_atom's_sign": {"agree": 2, "disagree": 0}, "on_each_pair's_order": {"agree": 1, "disagree": 0}}, "LAK against r²SCAN": {"on_each_atom's_sign": {"agree": 2, "disagree": 0}, "on_each_pair's_order": {"agree": 1, "disagree": 0}, "mean_difference": -0.01, "mean_absolute_difference_as_percent_of_the_mean_size": 2.9, "mean_absolute_difference_in_changes_between_atoms_as_percent_of_their_mean_size": 0.0}, "PBEsol against r²SCAN": {"on_each_atom's_sign": {"agree": 2, "disagree": 0}, "on_each_pair's_order": {"agree": 1, "disagree": 0}, "mean_difference": 0.045, "mean_absolute_difference_as_percent_of_the_mean_size": 13.0, "mean_absolute_difference_in_changes_between_atoms_as_percent_of_their_mean_size": 10.1}}, "median minutes for one hole on 32 CPUs, with each functional starting from the last one's orbitals": {"PBEsol": 16.9, "r²SCAN": 13.7, "LAK": 25.0}, "run_times": ["single points of the ground state in VASP, in PBEsol, then r²SCAN, then LAK, 2 runs (287 to 288 atoms): 2,667 to 6,211 s each on 32 vCPUs (AMD EPYC).", "single points with a core hole in VASP, in PBEsol, then r²SCAN, then LAK, 10 runs (287 to 288 atoms): 2,114 to 11,278 s each on 32 vCPUs (AMD EPYC, Intel Xeon)."]}